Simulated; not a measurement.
{"title": "The residual resistivity of Cu (fcc) with Co on sites of Cu, 12.0 for each 100 of all its sites", "composition, at.%": {"Cu": 88.0, "Co": 12.0}, "the perfect crystal": "Cu (fcc), Fm-3m (225)", "series": ["The residual resistivity of Cu (fcc) with Co on sites of Cu", "The residual resistivity of Cu (fcc) with defects, about 12 for each 100 of all the crystal's sites", "The residual resistivity of metals with Co on sites of the host, about 12 for each 100 of all the crystal's sites"], "method": "The Kubo–Greenwood formula, summed by our own script on the levels and velocities of plane-wave PAW DFT in VASP 6.6.1, in PBEsol, r²SCAN and LDA, all on structures that PBEsol relaxed at 400 eV on 2×2×2 k-points. Each method has one self-consistent run on each cell, on 8 other inequivalent k-points, at 400 eV, with a Gaussian smearing of 0.1 eV and the PBE PAW datasets Co and Cu. The moments are collinear and began parallel, but were free to turn over, and no other magnetic order was tried. Each spin's resistivity is fitted alone, and the two are combined in parallel, as if no spin flipped. PBEsol comes first, since r²SCAN tends to overestimate metals' moments. Since weak moments are easily lost, each run's charge first settled without spin, and moments of 0.8 μB on each Co then had 20 steps of plain mixing, before Pulay's. The atoms' relaxation lacked that care, and may have had smaller moments or none. The perfect crystal was run without spin. A periodic cell conducts perfectly by itself, so each one's conductivity, as a mean over directions, was summed with an added scattering rate η of 0.1 to 0.5 eV (a Lorentzian's half width), and fitted to 1/(ρ + aη) + cη. The result is the cells' mean ρ, and the extrapolation is our own. The atoms are at rest, so it leaves out phonons, as well as grain boundaries, surfaces, spin–orbit coupling and localisation beyond the cell.", "structures found by": "Three supercells of different shapes each had 208 Cu sites. In each, 25 random Cu atoms were replaced by Co. Each cell was shaken and relaxed on the learned potential PET-MAD, and PBEsol then relaxed its atoms and its cell. The disorder is frozen in, and wasn't annealed. We didn't calculate whether the crystal would hold so much, or would hold it in this form, so a real film may instead have other defects, clusters or a second phase.", "our tests": "We compared about 680 of our results with about 3 defects for each 100 sites, in PBEsol, with the dilute limit by another method and program, which they needn't match exactly. In hosts with ample carriers, about 530 defects with no spin gave a median of 0.99 times that limit, with four fifths between 0.78 and 1.22 times, and all between 0.3 and 2.5. Another 70 weak scatterers, whose limit is under 5 µΩ·cm, gave 0.8 to 2.3 times, and 34 that were run with spin 0.2 to 1.9. In semimetals and other hosts with few carriers, 46 gave 0.1 to 3.3 times. That leaves out the cases that we call unresolved and ten whose guests lay in another place, and no larger amount was compared. The functionals share these errors, so their spread is no bound on them.", "lab check": "This method narrowly passed its lab check on crystals. r²SCAN (or PBEsol, for three with moments) was off by a factor of 1.32 on average, where our limit for passing is 1.35, against the measured residual resistivities of 21 crystals with 2 to 26% of vacancies or solutes. It gave 0.6 to 1.3 times the measured value, but 3.5 times for one nitride whose perfect crystal is unstable. It put in the right order all ten pairs that differ only in amount, and whose measured values differ by over 20%. None had interstitials or exchanged atoms, and none was of NiAl, TiN, Ru, Mo, Rh or Ir.", "doubts": ["Some of these results are doubtful; see the notes after them."], "what failed in a cell": ["In r²SCAN: It passed its time limit."], "results": {"PBEsol": {"the residual resistivity, in µΩ·cm": 7.3, "the same from each cell alone, µΩ·cm": [7.7, 6.9], "the same from η of 0.2 to 0.6 eV, µΩ·cm": 8.3, "the same for each spin alone, along the starting moments and against them, as a mean over the cells with spin, µΩ·cm": [7.6, 240], "the same for the perfect crystal, which should give zero, µΩ·cm": 0.0, "states at the Fermi level, per eV and atom": 0.56, "the perfect crystal's states there": 0.31, "mean and largest size of an atom's moment, μB": [0.16, 1.53], "each cell's net moment and the sum of its atoms' moments' sizes, μB": [[33.6, 34.3], [32.1, 33.2]]}, "r²SCAN": {"the residual resistivity, in µΩ·cm": 1.7, "the same from each cell alone, µΩ·cm": [2.0, 1.4], "the same from η of 0.2 to 0.6 eV, µΩ·cm": 1.7, "the same for each spin alone, along the starting moments and against them, as a mean over the cells with spin, µΩ·cm": [1.7, 120], "the same for the perfect crystal, which should give zero, µΩ·cm": 0.0, "states at the Fermi level, per eV and atom": 0.37, "the perfect crystal's states there": 0.29, "mean and largest size of an atom's moment, μB": [0.22, 1.85], "each cell's net moment and the sum of its atoms' moments' sizes, μB": [[45.3, 46.0], [45.4, 45.9]]}, "LDA": {"the residual resistivity, in µΩ·cm": 13.2, "the same from each cell alone, µΩ·cm": [14.1, 12.3], "the same from η of 0.2 to 0.6 eV, µΩ·cm": 15.1, "the same for each spin alone, along the starting moments and against them, as a mean over the cells with spin, µΩ·cm": [14, 220], "the same for the perfect crystal, which should give zero, µΩ·cm": 0.0, "states at the Fermi level, per eV and atom": 0.57, "the perfect crystal's states there": 0.31, "mean and largest size of an atom's moment, μB": [0.14, 1.4], "each cell's net moment and the sum of its atoms' moments' sizes, μB": [[28.8, 29.3], [26.9, 27.8]]}}, "the methods' range, as % of their mean": 155, "the resistivity over the number of defects for each 100 of all the sites, µΩ·cm": {"PBEsol": 0.61, "r²SCAN": 0.14, "LDA": 1.1}, "each element's rough share of the states at the Fermi level within the atoms' spheres, in PBEsol, %": {"Cu": 44, "Co": 56}, "the relaxed cells, in PBEsol": {"density, g/cm³": 9.36, "the perfect crystal's density, g/cm³": 9.37, "swelling over the perfect crystal with as many sites, % by volume (unsure by 0.5 points or more)": -0.8, "the largest principal strain of any cell against the perfect crystal, at equal volumes, % (unsure by up to 2 points)": 0.2, "rms move of the atoms from their sites, Å": 0.03, "shortest and typical distance from an atom of the first element to the nearest of the second, Å": {"Co–Co": [2.34, 2.41], "Co–Cu": [2.44, 2.48], "Cu–Cu": [2.47, 2.49]}}, "the first cell": {"vectors, Å": [[3.556, -8.889, 8.863], [3.551, -7.101, -10.624], [12.418, 5.322, 0.0]], "atoms, Å": [["Co", 14.2, -12.39, -1.7], ["Co", 17.75, -8.9, -1.77], ["Co", 14.2, -10.78, 0.01], ["Co", 7.03, -5.28, -8.86], ["Co", 5.33, -8.87, -6.98], ["Co", 10.65, -3.51, -7.13], ["Co", 5.33, -10.6, -5.35], ["Co", 14.2, -5.33, -1.77], ["Co", 8.92, -12.5, 0.0], ["Co", 5.33, -7.1, -5.3], ["Co", 7.1, -8.89, -1.77], ["Co", 12.42, -8.89, 3.54], ["Co", 5.34, -5.32, -3.53], ["Co", 8.83, -3.48, -1.72], ["Co", 15.97, -3.58, 5.33], ["Co", 5.33, -12.43, 3.55], ["Co", 5.37, -3.55, -1.82], ["Co", 7.12, -1.83, -1.76], ["Co", 8.82, -0.08, -1.71], ["Co", 3.56, -7.11, 0.0], ["Co", 8.85, -1.78, -0.09], ["Co", 8.95, -7.07, 5.33], ["Co", 10.66, -5.35, 5.32], ["Co", 12.36, -3.62, 5.32], ["Co", 10.66, 3.53, -0.01], ["Cu", 15.99, -3.55, -8.84], ["Cu", 15.98, -5.32, -7.07], ["Cu", 16.0, -7.1, -5.31], ["Cu", 14.21, -10.68, -3.52], ["Cu", 15.98, -8.91, -3.54], ["Cu", 17.75, -7.12, -3.54], ["Cu", 16.0, -10.67, -1.75], ["Cu", 10.65, -5.31, -8.85], ["Cu", 12.46, -3.57, -8.86], ["Cu", 14.21, -1.78, -8.86], ["Cu", 8.88, -8.87, -7.08], ["Cu", 10.65, -7.1, -7.08], ["Cu", 12.41, -5.32, -7.08], ["Cu", 14.2, -3.55, -7.08], ["Cu", 8.88, -10.66, -5.31], ["Cu", 10.65, -8.88, -5.3], ["Cu", 12.43, -7.1, -5.3], ["Cu", 14.2, -5.33, -5.31], ["Cu", 15.96, -3.55, -5.3], ["Cu", 8.86, -12.44, -3.54], ["Cu", 10.65, -10.67, -3.53], ["Cu", 12.43, -8.89, -3.53], ["Cu", 14.21, -7.1, -3.53], ["Cu", 15.98, -5.33, -3.54], ["Cu", 8.88, -14.22, -1.78], ["Cu", 10.64, -12.44, -1.78], ["Cu", 12.42, -10.67, -1.76], ["Cu", 14.21, -8.91, -1.75], ["Cu", 15.98, -7.12, -1.77], ["Cu", 15.97, -8.92, 0.0], ["Cu", 17.74, -7.14, 0.0], ["Cu", 5.33, -7.11, -8.85], ["Cu", 8.84, -3.56, -8.85], ["Cu", 7.08, -7.09, -7.08], ["Cu", 8.86, -5.31, -7.09], ["Cu", 12.43, -1.78, -7.09], ["Cu", 14.2, 0.0, -7.07], ["Cu", 7.12, -8.87, -5.3], ["Cu", 8.88, -7.1, -5.31], ["Cu", 10.64, -5.31, -5.32], ["Cu", 12.4, -3.54, -5.32], ["Cu", 14.19, -1.78, -5.3], ["Cu", 7.09, -10.65, -3.54], ["Cu", 8.87, -8.89, -3.53], ["Cu", 10.64, -7.1, -3.53], ["Cu", 12.43, -5.33, -3.53], ["Cu", 14.2, -3.56, -3.53], ["Cu", 7.1, -12.46, -1.76], ["Cu", 8.86, -10.67, -1.76], ["Cu", 10.65, -8.89, -1.76], ["Cu", 12.44, -7.1, -1.77], ["Cu", 15.97, -3.56, -1.76], ["Cu", 7.1, -14.21, 0.0], ["Cu", 10.63, -10.67, 0.0], ["Cu", 12.45, -8.91, 0.0], ["Cu", 14.21, -7.11, -0.01], ["Cu", 15.97, -5.34, 0.0], ["Cu", 12.43, -10.66, 1.78], ["Cu", 14.19, -8.9, 1.77], ["Cu", 15.98, -7.12, 1.78], ["Cu", 3.56, -7.1, -7.07], ["Cu", 5.32, -5.33, -7.07], ["Cu", 7.08, -3.55, -7.07], ["Cu", 7.09, -5.33, -5.3], ["Cu", 8.89, -3.55, -5.33], ["Cu", 10.64, -1.77, -5.32], ["Cu", 12.42, 0.01, -5.31], ["Cu", 5.34, -8.88, -3.55], ["Cu", 7.09, -7.11, -3.53], ["Cu", 8.88, -5.32, -3.53], ["Cu", 10.63, -3.55, -3.52], ["Cu", 12.42, -1.77, -3.54], ["Cu", 14.2, 0.01, -3.55], ["Cu", 5.34, -10.66, -1.77], ["Cu", 8.86, -7.12, -1.77], ["Cu", 10.63, -5.32, -1.77], ["Cu", 12.43, -3.56, -1.77], ["Cu", 14.21, -1.78, -1.77], ["Cu", 7.11, -10.68, 0.0], ["Cu", 8.86, -8.89, 0.0], ["Cu", 10.65, -7.12, 0.0], ["Cu", 12.43, -5.33, -0.01], ["Cu", 14.21, -3.56, -0.01], ["Cu", 7.11, -12.44, 1.77], ["Cu", 8.88, -10.68, 1.77], ["Cu", 10.66, -8.89, 1.77], ["Cu", 12.43, -7.12, 1.77], ["Cu", 14.2, -5.34, 1.78], ["Cu", 15.97, -3.56, 1.77], ["Cu", 14.19, -7.13, 3.55], ["Cu", 15.98, -5.35, 3.56], ["Cu", 3.56, -5.31, -5.29], ["Cu", 5.33, -3.55, -5.3], ["Cu", 7.1, -1.76, -5.32], ["Cu", 3.57, -7.09, -3.54], ["Cu", 7.11, -3.55, -3.55], ["Cu", 8.86, -1.77, -3.55], ["Cu", 10.62, 0.0, -3.53], ["Cu", 12.42, 1.77, -3.54], ["Cu", 5.33, -7.11, -1.76], ["Cu", 7.11, -5.32, -1.77], ["Cu", 10.65, -1.78, -1.78], ["Cu", 12.43, 0.0, -1.77], ["Cu", 5.33, -8.88, 0.0], ["Cu", 7.1, -7.12, 0.0], ["Cu", 8.87, -5.33, -0.01], ["Cu", 10.64, -3.55, -0.01], ["Cu", 12.43, -1.78, 0.0], ["Cu", 14.21, -0.01, 0.0], ["Cu", 5.33, -10.68, 1.78], ["Cu", 7.1, -8.89, 1.78], ["Cu", 8.88, -7.11, 1.77], ["Cu", 10.65, -5.34, 1.76], ["Cu", 12.42, -3.56, 1.77], ["Cu", 14.21, -1.79, 1.77], ["Cu", 7.11, -10.67, 3.55], ["Cu", 8.89, -8.88, 3.56], ["Cu", 10.67, -7.12, 3.55], ["Cu", 12.42, -5.34, 3.55], ["Cu", 14.19, -3.58, 3.57], ["Cu", 12.41, -7.13, 5.33], ["Cu", 14.19, -5.34, 5.33], ["Cu", 3.55, -3.55, -3.54], ["Cu", 5.33, -1.78, -3.54], ["Cu", 7.1, 0.0, -3.53], ["Cu", 3.57, -5.33, -1.77], ["Cu", 10.62, 1.76, -1.76], ["Cu", 12.41, 3.54, -1.77], ["Cu", 5.32, -5.33, 0.0], ["Cu", 7.08, -3.56, 0.01], ["Cu", 10.63, -0.01, 0.0], ["Cu", 12.42, 1.78, 0.0], ["Cu", 5.32, -7.11, 1.78], ["Cu", 7.1, -5.34, 1.78], ["Cu", 8.87, -3.55, 1.76], ["Cu", 10.63, -1.78, 1.76], ["Cu", 12.42, -0.01, 1.77], ["Cu", 5.32, -8.89, 3.56], ["Cu", 7.13, -7.11, 3.57], ["Cu", 8.89, -5.34, 3.55], ["Cu", 10.65, -3.57, 3.54], ["Cu", 12.42, -1.81, 3.56], ["Cu", 14.19, -0.01, 3.55], ["Cu", 5.32, -10.67, 5.31], ["Cu", 7.12, -8.88, 5.32], ["Cu", 14.19, -1.82, 5.32], ["Cu", 10.66, -7.1, 7.11], ["Cu", 12.42, -5.34, 7.12], ["Cu", 14.19, -3.58, 7.09], ["Cu", 1.78, -3.55, -1.77], ["Cu", 3.57, -1.78, -1.78], ["Cu", 5.34, 0.01, -1.78], ["Cu", 3.57, -3.55, -0.01], ["Cu", 5.32, -1.78, 0.0], ["Cu", 7.08, 0.0, 0.01], ["Cu", 8.86, 1.78, 0.0], ["Cu", 3.55, -5.34, 1.77], ["Cu", 5.32, -3.56, 1.78], ["Cu", 7.11, -1.78, 1.76], ["Cu", 8.87, -0.01, 1.76], ["Cu", 10.66, 1.77, 1.76], ["Cu", 3.54, -7.13, 3.56], ["Cu", 5.32, -5.34, 3.56], ["Cu", 7.1, -3.56, 3.55], ["Cu", 8.88, -1.78, 3.55], ["Cu", 10.65, 0.0, 3.54], ["Cu", 5.31, -7.12, 5.32], ["Cu", 7.12, -5.35, 5.32], ["Cu", 8.89, -3.57, 5.32], ["Cu", 10.66, -1.79, 5.32], ["Cu", 5.33, -8.9, 7.08], ["Cu", 7.12, -7.12, 7.07], ["Cu", 8.9, -5.34, 7.1], ["Cu", 1.78, -1.78, 0.0], ["Cu", 3.55, 0.01, 0.01], ["Cu", 5.32, 1.79, 0.02], ["Cu", 1.78, -3.54, 1.78], ["Cu", 3.53, -1.77, 1.79], ["Cu", 5.31, 0.02, 1.78], ["Cu", 3.55, -3.55, 3.55], ["Cu", 3.53, -5.32, 5.32], ["Cu", 3.53, -7.13, 7.08], ["Cu", 15.96, -3.58, 8.86]]}, "notes_on_the_results": {"doubts": ["In r²SCAN the cells differ so much that the value is over 15% unsure.", "Its moments began parallel, and its electrons' spins never flip. Unaligned moments or spin–orbit coupling could raise the value, perhaps severalfold, as in PBEsol one spin conducts 30 times as well as the other. r²SCAN tends to overestimate metals' moments.", "The methods differ by over 30%.", "It rests on only 2 of the three cells."]}, "run_times": ["relaxations with the learned potential PET-MAD, and not DFT, 4 runs (208 atoms): 37 to 42 s each on 4 vCPUs (AMD EPYC).", "PBEsol test for moments, in VASP, 3 runs (208 atoms): 5,320 to 7,265 s each on 32 vCPUs (AMD EPYC, Intel Xeon).", "PBEsol relaxation, in VASP, 4 runs (208 atoms): 903 to 15,473 s each on 32 vCPUs (AMD EPYC, Intel Xeon).", "r²SCAN single point with optical matrix elements, in VASP, 5 runs (208 atoms): 2,275 to 28,839 s each on 32 vCPUs (AMD EPYC, Intel Xeon).", "PBEsol single point with optical matrix elements, in VASP, 6 runs (208 atoms): 2,152 to 13,182 s each on 32 vCPUs (AMD EPYC, Intel Xeon).", "LDA single point with optical matrix elements, in VASP, 6 runs (208 atoms): 2,284 to 14,202 s each on 32 vCPUs (AMD EPYC, Intel Xeon).", "single point with optical matrix elements, in VASP, with no result as it passed its time limit: 36,004 s on 32 vCPUs (Intel Xeon)."]}